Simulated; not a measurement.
{"formula": "Ta3N5", "space_group": "Cmcm", "property": "the gap and the moments in HISS, a hybrid with two range separations", "method": {"name": "a middle-range hybrid, starting from the crystal as relaxed in r²SCAN", "program": "dft", "run_in": "HISS", "in_general": "HISS has exact exchange only at middle range (Lucero et al., 2012). Spin–orbit coupling and zero-point motion are left out. Allowing for those, in our tests it usually beat HSE06 in main-group semiconductors above 1.5 eV (tetrahedral ones mostly within 0.3), copper and silver halides, and wide-gap ionic crystals, though there it stays too narrow. Narrower gaps were too wide, and transition-metal oxides' by up to 3 eV. The DFT code gives the levels and the moments, and our own scripts find the band edges among them.", "caveats": ["The authors of HISS fitted its three parameters partly to the band gaps of a small set of solids, and this crystal may have been among them."]}, "notes": ["The DFT code calculated the crystal as relaxed in r²SCAN, with no atom moved, in HISS, which has exact exchange only at middle range, on PBE: at most 36%, where two electrons are 0.8 Å apart, and none where they meet or are far apart."], "values": {"band_gap_by_HISS_in_eV": 2.86, "excess_of_the_least_direct_gap_over_the_band_gap_by_HISS_in_eV": 0.21}, "structure": {"cell": {"a": 3.873, "b": 10.261, "c": 10.296}, "sites": [["Ta", "4c", 0, 0.1968, 0.25], ["Ta", "8f", 0, 0.1333, 0.56], ["N", "4c", 0, 0.763, 0.25], ["N", "8f", 0, 0.047, 0.1188], ["N", "8f", 0, 0.3079, 0.0741]], "relaxed_in": "r²SCAN", "starting_structure": "a measured one from the Crystallography Open Database"}, "notes_on_the_results": {"notes": ["Band gap (HISS): 2.86 eV, indirect, from a point near k = (0.29, 0, 0) to the zone-boundary point k = (0, 1, 0). The least direct gap is 3.07 eV, at a point near k = (0, 0.5, 0). r²SCAN's own gap is 1.60 eV, and its least direct gap is 1.84 eV. Here k is in the reciprocal axes of the conventional cell."]}, "run_times": {"this_calculation": ["HISS single point with band energies (16 atoms, 81 k-points, bands at 10 k-points): 2.5 min on 16 vCPUs (AMD EPYC)."]}}